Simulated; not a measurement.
{"formula": "CeBS3", "space_group": "Pna2_1", "property": "effective masses", "method": {"name": "r²SCAN without spin–orbit coupling or phonons, as the bare bands' conductivity masses, averaged over each edge's carriers at 300 K", "program": "The DFT code and BoltzTraP2 26.3.1"}, "notes": ["A carrier's mass is the harmonic mean over directions.", "The distance to the next band is the least at one k-point, among the states within 0.1 eV of the edge.", "A density-of-states mass is that of one band with both spins which would hold as many carriers.", "The moments are held in their order, which a real crystal may have lost at 300 K. Another order, even of nearly the same energy, can halve or double a heavy mass.", "Values are capped at 50 mₑ. A heavier mass is only rough, and the interpolation's noise can make it far too light.", "Coordinates of k are in the reciprocal axes of the conventional cell.", "The remaining notes are on the crystal's structure and ground state.", "r²SCAN leaves the 4f electron of trivalent Ce at the Fermi level, which can make an insulator a metal. A partly filled 4f shell has several states in r²SCAN, and a calculation can end in one that is up to 0.1 eV per atom above the lowest.", "r²SCAN can choose the wrong magnetic order, or give one to a crystal that really has none."], "caution": "Some of these results are doubtful; see the notes after them.", "structure": {"cell": {"a": 7.687, "b": 6.023, "c": 8.979}, "sites": [["Ce", "4a", 0.115, 0.0733, 0], ["B", "4a", 0.147, 0.5953, 0.1711], ["S", "4a", 0.0023, 0.5941, 0.0132], ["S", "4a", 0.2029, 0.8658, 0.7024], ["S", "4a", 0.1721, 0.835, 0.2931]], "relaxed_in": "r²SCAN", "starting_structure": "a measured one from the Crystallography Open Database"}, "values": {"electron_mass_mₑ": "over 50", "electron_masses_by_direction_mₑ": {"along c": "over 50", "along b": "over 50", "along a": "over 50"}, "electron_density_of_states_mass_mₑ": 24, "effective_density_of_conduction_states_at_300_K_per_cm3": 2.9e+21, "conduction_bottom_at": "Γ", "distance_to_the_next_conduction_band_of_its_spin_eV": 0.0, "distance_to_the_conduction_bottom_of_the_other_spin_eV": 0.62, "hole_mass_mₑ": "over 50", "hole_masses_by_direction_mₑ": {"along c": "over 50", "along b": "over 50", "along a": "over 50"}, "hole_density_of_states_mass_mₑ": 30, "effective_density_of_valence_states_at_300_K_per_cm3": 4.1e+21, "valence_top_at": "Γ", "distance_to_the_next_valence_band_of_its_spin_eV": 0.0, "distance_to_the_valence_top_of_the_other_spin_eV": 1.07}, "ground_state": {"method": "r²SCAN", "program": "dft", "energy_above_hull_meV_per_atom": 0, "magnetic_order": "ferromagnetic"}, "notes_on_the_results": {"notes": ["Electrons, whose edge lies at Γ: 52 mₑ along c, 120 along b and 140 along a, with a harmonic mean of 86. Their density-of-states mass, that of one band with both spins which would hold as many carriers as all their valleys do, is 23.6 mₑ. At the edge's own wavevector, the next band of its spin lies 0.03 eV higher. Among the states within 0.1 eV of the edge, that vertical distance falls to zero. The other spin's edge lies about 0.62 eV higher.", "Holes, whose edge lies at Γ: 89 mₑ along c, 150 along b and 410 along a, with a harmonic mean of 150. Their density-of-states mass, that of one band with both spins which would hold as many carriers as all their valleys do, is 30.0 mₑ. At the edge's own wavevector, the next band of its spin lies 0.01 eV lower. Among the states within 0.1 eV of the edge, that vertical distance falls to zero. The other spin's edge lies about 1.07 eV lower.", "HSE06 puts the conduction bottom at zone-boundary point k = (0, 0.5, 0.5), so the electrons' masses may differ from these.", "HSE06 puts the valence top at zone-boundary point k = (0, 0.5, 0.5), so the holes' masses may differ from these.", "The gap of these bands, 0.93 eV, is well under HSE06's, 3.34, so their edges may be other states than the real ones, or have other shapes.", "The conduction band may be cerium's 4f, which r²SCAN misplaces.", "The interpolation failed our checks on a uniform k-mesh of 120 points, so these masses are from one of 350, with any finer points near the band edges.", "The remaining notes are on the crystal's structure and ground state.", "Beside the open 4f shell of trivalent Ce, the gap in r²SCAN usually opens at the 4f levels, and one of this size was typically a third of HSE06's in our tests."], "on_the_method": {"known_error": "We have no test on magnets or on bands as narrow as its electrons' and holes', whose masses depend strongly on the functional, and whose real carriers often hop as small polarons."}}, "run_times": {"this_property": ["r²SCAN single point with band energies, 11 runs (20 atoms, 128 k-points, spin-polarised): from 4.8 min (bands at 1 k-point) to 7.8 min (bands at 320 k-points) on 16 vCPUs (AMD EPYC), summing to 68 min.", "BoltzTraP2, band interpolation and Boltzmann transport, 2 runs (20 atoms, 16 bands): 5 s (220 irreducible k-points) and 6 s (34 irreducible k-points) on 4 vCPUs (AMD EPYC).", "Together these used 18 vCPU-hours."]}}